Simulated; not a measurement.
{"formula": "ThCoGa", "space_group": "P-62m", "property": "relaxed structure and formation energy", "method": {"name": "r²SCAN", "program": "our DFT code", "known_error": "On alloys and other crystals with few anions or none in our tests, it missed measured formation enthalpies by 0.05 eV per atom and volumes by 1.5% on average. Its competing phases and elements may have used one too. Put on one zero, their energies agreed within 0.13 meV per atom in nine of ten, but about one magnetic run in fifty ended in another state."}, "notes": ["A learned potential took the relaxation's first steps, and DFT finished it. No distortion of lower symmetry was looked for, except any that an order of spins or orbitals brings, so the crystal may be unstable against one.", "The values with spin–orbit coupling rest on a further run, with no atom moved. All the others leave it out. In our tests on ThN and ThTe, the coupling raised the formation energy by 0.01 eV per atom in our DFT code, but by 0.06 and 0.03 in VASP.", "The hull is built from a list of measured and predicted phases of these elements, in the same method. Most of those were relaxed by a learned potential and then loosely by DFT, which in a few left the potential's cell as it was.", "In our tests the cohesive energies of 22 transition metals missed by 0.4 eV per atom on average, and a compound carries its elements' errors in proportion.", "In our tests the cohesive energies of Th to Cm missed by up to 1 eV per atom.", "The states at the Fermi level are averaged over about 0.1 eV.", "A label such as Co1 counts that element's sites, in the structure's order.", "The formation energy is relative to fcc Th, ferromagnetic fcc Co (lower in r²SCAN than its usual form) and α-Ga.", "r²SCAN puts the magnetic metals Cr, Fe and Co too low in energy beside many of their compounds, so one that has been made can seem unstable, most of all where that element is among its competing phases. In our tests, the formation energies of CoSb, Co₂P, Zr₂Co, HfCo₂, FeGe, FeSi and Cr₃Si lay about 0.1 to 0.2 eV per atom above measured ones, but those of Pt's alloys with Cr or Fe (CrPt₃, FePt, FePt₃ and Fe₃Pt) lay about as far below.", "Thorium has no stable isotope, so this crystal is radioactive."], "values": {"formation_energy_eV_per_atom": -0.444, "energy_above_hull_meV_per_atom": 25, "cohesive_energy_eV_per_atom": 4.95, "band_gap_eV": 0.0, "states_at_fermi_level_per_eV_per_atom": 0.66, "unenhanced_sommerfeld_coefficient_mJ_per_K2_per_mol_of_atoms": 1.56, "density_g_per_cm3": 10.77, "volume_Å3_per_atom": 18.53, "magnetic_order": "none", "formation_energy_with_spin_orbit_eV_per_atom": -0.46, "band_gap_with_spin_orbit_eV": 0.0, "states_at_fermi_level_with_spin_orbit_per_eV_per_atom": 0.65, "dimensions_of_bonding": 3, "is_polar": false, "nearest_neighbours_Å": {"Co–Ga": 2.55, "Th–Co": 2.88}, "neighbours": {"Th": "5 Co (4 at 2.88 and 1 at 2.92 Å), 6 Ga (2 at 3.15 and 4 at 3.22 Å) and 4 Th at 3.61 Å", "Co1": "6 Ga at 2.55 Å and 3 Th at 2.92 Å", "Co2": "3 Ga at 2.76 Å and 6 Th at 2.88 Å", "Ga": "4 Co (2 at 2.55 and 2 at 2.76 Å), 2 Ga at 2.75 Å and 6 Th (2 at 3.15 and 4 at 3.22 Å)"}, "shortest_distances_of_other_pairs_Å": {"Co–Co": 3.98}, "lowest_mixture_of_other_formulas": [{"formula": "ThGa2", "space_group": "I4_1/amd", "share_of_atoms": 0.5, "formation_energy_eV_per_atom": -0.741, "structure_is_from": "the Materials Project"}, {"formula": "ThCo", "space_group": "Cmcm", "share_of_atoms": 0.289, "formation_energy_eV_per_atom": -0.168, "structure_is_from": "the Materials Project"}, {"formula": "Th2Co17", "space_group": "R-3m", "share_of_atoms": 0.211, "formation_energy_eV_per_atom": -0.056, "structure_is_from": "the Materials Project"}], "energy_above_that_mixture_meV_per_atom": -14}, "structure": {"cell": {"a": 6.957, "c": 3.979}, "sites": [["Th", "3f", 0.4199, 0, 0], ["Co", "1a", 0, 0, 0], ["Co", "2d", "1/3", "2/3", 0.5], ["Ga", "3g", 0.7715, 0, 0.5]], "relaxed_in": "r²SCAN", "before_relaxation": {"source": "a calculated one from the Open Quantum Materials Database", "space_group": "P-62m", "cell": {"a": 6.997, "c": 3.997}, "sites": [["Th", "3f", 0.4182, 0, 0], ["Co", "1a", 0, 0, 0], ["Co", "2d", "1/3", "2/3", 0.5], ["Ga", "3g", 0.7696, 0, 0.5]]}}, "notes_on_the_results": {"notes": ["The crystal lies 25 meV per atom above another structure of this formula, one built by analogy with a form of CeCoGa, in space group C2/m. That structure has a formation energy of −0.470 eV per atom and 19.2 Å³ per atom, and is listed with 6 atoms in its primitive cell. On its own mesh of k-points, that structure's gap is zero in r²SCAN.", "The relaxed crystal is itself among the listed phases, one built by analogy with a form of UCoGa.", "No lower state came from starting with parallel or opposed spins."]}, "run_times": {"relaxation_and_ground_state": ["Our DFT code, r²SCAN single point, 10 runs (9 atoms): from 10 s (225 k-points, light settings) to 27 s (225 k-points, spin-polarised, light settings) on 4 vCPUs (AMD EPYC), summing to 3.3 min.", "Our DFT code, r²SCAN single point, 3 runs (18 atoms, spin-polarised, light settings): from 19 s (5×5×5 k-mesh) to 37 s (162 k-points) on 16 vCPUs (AMD EPYC), summing to 80 s.", "Our DFT code, r²SCAN relaxation (9 atoms, 270 k-points, 6 steps): 40 s on 4 vCPUs (AMD EPYC).", "Our DFT code, r²SCAN single point with band energies (9 atoms, 360 k-points, bands at 144 k-points): 15 s on 16 vCPUs (AMD EPYC).", "Our DFT code, r²SCAN single point with density of states (9 atoms, 200 k-points, 1,600-point k-mesh for the density of states): 38 s on 4 vCPUs (AMD EPYC).", "Our DFT code, r²SCAN+SOC single point with density of states (9 atoms, 200 k-points, 1,600-point k-mesh for the density of states): 36 s on 16 vCPUs (AMD EPYC).", "Together these used 53 vCPU-minutes."]}}